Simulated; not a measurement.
{"formula": "CuNb3O8", "space_group": "P2_1/c", "property": "relaxed structure and ground state", "method": {"name": "MS2", "program": "VASP 6.6.1", "in_general": "The crystal is relaxed with density functional theory in VASP, a plane-wave PAW code, using MS2, a meta-GGA functional, with spin. DFT starts from a learned potential's guess (PET-MAD or PET-OMat) where that lies near the starting structure, and from the starting structure too where the guess goes far. A few collinear magnetic orders are tried wherever a moment survives, and the relaxation keeps the starting symmetry unless such an order lowers it. All this is at 0 K, for perfectly ordered crystals, without zero-point energy, spin–orbit coupling, a Hubbard U or long-range dispersion forces. VASP gives the energies, forces and stresses, and our own optimiser moves the atoms and the cell, with the stress corrected for the finite cutoff. In our tests, runs on one structure settled in states up to 0.17 eV per atom apart, and volumes were up to 8% too small."}, "values": {"volume_Å3_per_atom": 11.52, "density_g_per_cm3": 5.65, "formation_energy_eV_per_atom": -2.38, "band_gap_eV": 0.78, "least_direct_gap_eV": 0.86, "magnetic_order": "none"}, "structure": {"cell": {"a": 7.519, "b": 5.041, "c": 15.292, "beta": 107.38}, "sites": [["Cu", "4e", 0.2445, 0.2448, 0.0812], ["Nb", "4e", 0.0164, 0.7459, 0.1644], ["Nb", "4e", 0.2464, 0.7504, 0.4241], ["Nb", "4e", 0.4903, 0.2387, 0.3324], ["O", "4e", 0.0044, 0.0718, 0.0987], ["O", "4e", 0.085, 0.5794, 0.7846], ["O", "4e", 0.1475, 0.0762, 0.4531], ["O", "4e", 0.2356, 0.6039, 0.1551], ["O", "4e", 0.2771, 0.0764, 0.8451], ["O", "4e", 0.351, 0.6028, 0.5389], ["O", "4e", 0.4159, 0.0741, 0.2177], ["O", "4e", 0.4578, 0.5732, 0.8994]], "relaxed_in": "MS2", "starting_structure": "a calculated one from the Materials Project", "before_relaxation": {"space_group": "P2_1/c", "cell": {"a": 7.662, "b": 5.101, "c": 15.563, "beta": 107.17}, "sites": [["Cu", "4e", 0.2339, 0.2418, 0.0778], ["Nb", "4e", 0.0171, 0.7404, 0.1649], ["Nb", "4e", 0.2486, 0.7458, 0.4241], ["Nb", "4e", 0.492, 0.2355, 0.3327], ["O", "4e", 0.0027, 0.067, 0.0993], ["O", "4e", 0.0844, 0.585, 0.784], ["O", "4e", 0.1484, 0.0722, 0.4522], ["O", "4e", 0.2338, 0.5978, 0.1534], ["O", "4e", 0.2803, 0.0804, 0.8453], ["O", "4e", 0.348, 0.5996, 0.5389], ["O", "4e", 0.4165, 0.0695, 0.2192], ["O", "4e", 0.4578, 0.5749, 0.9]]}}, "notes_on_the_results": {"notes": ["Relaxed CuNb₃O₈: space group P2_1/c, 48 atoms in the primitive cell, 11.52 Å³ per atom, 5.65 g/cm³", "Neighbours: Cu has 6 O at 2.08 to 2.35 Å [CuO₆ octahedron, uneven bonds, angles 77 to 103°]. Nb1 has 6 O (5 at 1.84 to 2.06 and 1 at 2.34 Å) [NbO₆ octahedron, uneven bonds, angles 75 to 105°]. Nb2 and Nb3 have 6 O at 1.85 to 2.28 Å [NbO₆ octahedron, uneven bonds, angles 76 to 107°]. O1, O3 and O7 have 2 Nb at 1.87 to 2.07 Å and 1 Cu at 2.08 to 2.27 Å. O2 and O5 have 3 Nb at 1.91 to 2.34 Å. O4 and O6 have 2 Nb (1 at 1.84 to 1.85 and 1 at 2.12 to 2.13 Å) and 1 Cu at 2.11 to 2.15 Å. O8 has 2 Nb at 1.93 and 1.95 Å (135° apart) and 1 Cu at 2.35 Å. The shortest Cu–Nb distance is 3.22 Å and Nb–Nb 3.22 Å.", "Formation energy: −2.380 eV per atom, from fcc Cu (space group Fm-3m), bcc Nb (space group Im-3m) and O₂ molecules.", "Magnetism: no moments. No lower state came from starting with parallel or opposed spins.", "Band gap (MS2): 0.78 eV, indirect, from the zone-boundary point k = (0.5, 0.5, −0.5) to a point near k = (0, 0.27, 0). The least direct gap is 0.86 eV, at a point near k = (0, 0.35, 0). Here k is in the reciprocal axes of the conventional cell."]}, "run_times": {"this_calculation": ["The learned potential PET-MAD, first guess at the structure, which DFT may not use (48 atoms): 20 s on 4 vCPUs (Intel Xeon).", "VASP, MS2 single point, 5 runs (48 atoms): from 10 min (8 k-points, spin-polarised, light settings) to 68 min (40 k-points) on 16 vCPUs (AMD EPYC), summing to 2.7 h.", "The learned potential PET-OMat, finite-difference Hessian to precondition DFT's relaxation (48 atoms): 25 s on 4 vCPUs (AMD EPYC).", "VASP, MS2 relaxation (48 atoms, 18 k-points, 5 steps): 59 min on 16 vCPUs (AMD EPYC).", "VASP, MS2 single point with band energies (48 atoms, 40 k-points, bands at 162 k-points): 2.6 h on 32 vCPUs (AMD EPYC).", "Together these used 141 vCPU-hours."]}}